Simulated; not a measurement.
{"formula": "Mg(NO3)2", "space_group": "Pa-3", "property": "dielectric response", "method": {"name": "r²SCAN perturbation theory, at 0 K", "program": "dft", "known_error": "In our tests against measurements, in r²SCAN, electronic permittivities of main-group and closed-shell compounds were typically 4% too high (65 crystals), and static ones under 20 were 4% off (85, mostly measured at room temperature)."}, "notes": ["The indices and the reflectance, at normal incidence, hold well below the gap and above the vibrations, and the polarisability is by Clausius and Mossotti's relation.", "Tensors have x along a and y in the plane of a and b, and a Born tensor is that of the atom at its site's listed position, with a row for each direction of the field.", "The listed frequencies are harmonic, at Γ and transverse, with each degenerate set given once. Stability away from Γ wasn't calculated.", "The remaining notes are on the crystal's structure and ground state.", "The gap in r²SCAN is typically 20 to 30% too narrow, by our tests."], "structure": {"cell": {"a": 7.552}, "sites": [["Mg", "4a", 0, 0, 0], ["N", "8c", 0.3227, 0.3227, 0.3227], ["O", "24d", 0.0617, 0.705, 0.3243]], "relaxed_in": "r²SCAN", "starting_structure": "a calculated one from the Materials Project"}, "values": {"static_permittivity": 4.58, "electronic_permittivity": 2.36, "ionic_permittivity": 2.23, "refractive_index": 1.54, "principal_refractive_indices": [1.536, 1.536, 1.536], "birefringence": 0.0, "reflectance_below_the_gap": 0.045, "electronic_polarisability_Å3_per_formula_unit": 8.01, "static_permittivity_tensor": [[4.58, 0, 0], [0, 4.58, 0], [0, 0, 4.58]], "electronic_permittivity_tensor": [[2.36, 0, 0], [0, 2.36, 0], [0, 0, 2.36]], "born_charges_e": [{"site": "Mg", "mean": 2.41, "tensor": [[2.41, -0.02, -0.3], [-0.3, 2.41, -0.02], [-0.02, -0.3, 2.41]]}, {"site": "N", "mean": 2.03, "tensor": [[2.03, -0.72, -1.09], [-1.09, 2.03, -0.72], [-0.72, -1.09, 2.03]]}, {"site": "O", "mean": -1.08, "tensor": [[-1.17, -0.74, -0.02], [-0.83, -1.41, 0.29], [0.02, 0.3, -0.65]]}], "infrared_active_frequencies_cm-1": [93, 155, 162, 184, 208, 303, 336, 376, 760, 768, 802, 1128, 1413, 1472], "permittivity_that_each_adds": [0.11, 0.12, 0.1, 0.06, 0.01, 1.16, 0.32, 0.01, 0.0, 0.01, 0.01, 0.0, 0.3, 0.01], "other_optical_frequencies_cm-1": [81, 106, 109, 120, 144, 147, 157, 163, 192, 196, 211, 218, 232, 242, 296, 391, 757, 758, 758, 761, 803, 804, 805, 1126, 1133, 1135, 1397, 1435, 1464, 1505], "highest_polar_longitudinal_frequency_cm-1": 1511}, "ground_state": {"method": "r²SCAN", "program": "dft", "energy_above_hull_meV_per_atom": 0, "magnetic_order": "none"}, "notes_on_the_results": {"notes": ["Of the 2.23 that the ions add to the mean permittivity, 1.16 comes from the vibration at 303 cm⁻¹ (kinetic energy 70% Mg and 25% O), 0.32 from that at 336 cm⁻¹ (73% Mg and 22% O) and 0.30 from that at 1413 cm⁻¹ (71% N and 29% O). The lowest vibration that adds 0.1 or more is at 93 cm⁻¹ (79% O and 12% Mg), and adds 0.11. The polar vibrations' mean frequency, weighted by what each adds and taken over inverse squares, is 237 cm⁻¹.", "The lowest optical vibration's kinetic energy is 74% O, 16% Mg and 10% N, and the highest one's 69% N and 31% O.", "The structure's symmetry forbids piezoelectricity.", "The remaining notes are on the crystal's structure and ground state.", "An estimate puts this formula's other structure higher. It rests on a stored DFT result in the DFT code's r²SCAN+rVV10, shifted by a fit to the scale of the DFT code's r²SCAN. Only the shift depends on a structure that a learned potential relaxed."]}, "run_times": {"this_property": ["r²SCAN DFPT Γ-point phonons, permittivity and Born charges with their ground state (36 atoms, 3×3×3 k-mesh, further k-points of its own for the field's response): 28 s on 16 vCPUs (AMD EPYC)."]}}